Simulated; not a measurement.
{"formula": "Y2O3", "space_group": "Ia-3", "property": "point defect", "of": {"defect": "interstitial O"}, "method": {"name": "DD-RSH-CAM supercell at one k-point, with the atoms relaxed from where r²SCAN left them after a search in PBEsol, and corrected for its size, with r²SCAN's changes of energy in a larger supercell of 160 atoms", "program": "VASP 6.6.1, with our DFT code for the band gap and the permittivities, and pydefect 0.10.1 for the correction", "known_error": "This sort of defect wasn't checked systematically, but donors' levels deeper than 0.1 eV were 0.4 eV from measured ones on average, and anion vacancies' 0.2 eV; those tests had no larger supercell and no relaxation in the hybrid."}, "notes": ["Each charge's spin was chosen in PBEsol, at a k-point that splits degenerate levels, so a higher one may be the true one. Only its likeliest places were calculated, so a lower one may have been missed. Only the nearest neighbours are listed, so longer bonds may be left out.", "In our tests on nine oxides of Zn, Cd or main-group metals, DD-RSH-CAM's gap was always wider than the measured one, by 0.7 eV on average. So this gap may be too wide, and levels may lie nearer one edge or both than is given.", "The remaining notes are on the crystal's structure and ground state.", "The gap in r²SCAN is typically 20 to 30% too narrow, by our tests."], "caution": "Some of these results are doubtful; see the notes after them.", "values": {"host_band_gap_eV": 7.06, "stable_charges": [1, 0, -2], "further_charges_may_be_stable": true, "transition_levels": [{"charges": "+1/0", "above_valence_band_eV": 1.83, "below_conduction_band_eV": 5.23}, {"charges": "0/-2", "above_valence_band_eV": 3.09, "below_conduction_band_eV": 3.96}]}, "structure": {"cell": {"a": 10.61}, "sites": [["Y", "8a", 0, 0, 0], ["Y", "24d", 0.2826, 0, 0.25], ["O", "48e", 0.0983, 0.1408, 0.6299]], "relaxed_in": "r²SCAN", "starting_structure": "a measured one from the Crystallography Open Database"}, "ground_state": {"method": "r²SCAN", "program": "our DFT code", "energy_above_hull_meV_per_atom": 0, "magnetic_order": "none"}, "notes_on_the_results": {"notes": ["Charges from +2 to −2 were calculated, in a supercell of 80 atoms whose images lie 10.6 Å apart. There, at one mean-value k-point, away from Γ, VASP relaxed 20 defect structures with PBEsol, and then, with r²SCAN, the best at each charge that the defect held. A relaxation stops, often at its first step in the second functional, once it is predicted to gain under 4 meV more in the first or 8 meV in the second, and that gain is counted. One that runs out of steps may have up to 50 meV left. The size correction (after Kumagai and Oba) uses a static permittivity of 12.8.", "VASP then relaxed the perfect cell and five of the defect's structures in DD-RSH-CAM, on the same lattice. The perfect cell's atoms moved by up to 0.02 Å, which gained 0.07 eV, and the defect's structures were given the same moves beforehand. The valence-band top is the perfect cell's highest level, moved by r²SCAN's step from its k-point to the true top, and the gap of 7.1 eV is DD-RSH-CAM's by our DFT code. DD-RSH-CAM's share of exact exchange falls from 100% at short range to 27% at long range, which is the inverse of the crystal's electronic permittivity, and is half way between at 0.3 Å.", "A charge of +2 isn't counted, since its last carriers may belong to the host, and stay near the defect only in so small a cell. But it may be a real state of the defect.", "With r²SCAN, VASP also relaxed the states that are stable or nearly so in a larger supercell, of 160 atoms whose images lie 15.0 Å apart, and corrected them likewise. That changed their energies by +0.01 eV at +1, −0.01 eV at 0, −0.09 eV at −1 and −0.13 eV at −2. DD-RSH-CAM wasn't run in that cell, and its energies at those charges are given the same changes.", "As the Fermi level rises through the gap, the defect's charge seems to go from +2 to +1, then 0, then −2. (+2/+1) isn't settled, and came out 1.54 eV above the valence-band top and 5.52 eV below the conduction-band bottom. (+1/0) lies 1.83 eV above the valence-band top and 5.23 eV below the conduction-band bottom. (0/−2) lies 3.09 eV above the valence-band top and 3.96 eV below the conduction-band bottom. It takes more than one electron at once (negative U), and there the charge −1 lies 0.27 eV higher.", "Counting from the valence-band top, the study from r²SCAN's energies, in HSE06's gap of 5.7 eV, has (+1/0) at 0.78 eV; (0/−2) at 1.93 eV. That puts (+1/0) 4.87 eV and (0/−2) 3.72 eV below HSE06's conduction-band bottom.", "At a charge of −2, it has 4 Y at 2.20 to 2.23 Å and 6 O at 2.63 to 2.67 Å. At a charge of 0, it has 1 O at 1.43 Å. At a charge of +1, with one unpaired electron and 90% of the atoms' spin on two O, it has 1 O at 1.31 Å. At a charge of +2, it has 2 O at 1.42 Å.", "The defect's own relaxation in DD-RSH-CAM gained 2.90 eV at +2, 0.52 eV at +1, 0.06 eV at 0, 0.04 eV at −1 and 0.03 eV at −2.", "The following capture's numbers are only for information, and aren't settled, since one of its two states isn't counted as stable. At a charge of 0 the defect can capture an electron from the conduction-band bottom, which frees 3.69 eV. Its luminescence isn't settled, since with the atoms held the charge of −1 didn't stay on the defect, so these numbers are only for information. The atoms then rearrange, by 21.2 amu^½ Å in mass-weighted distance, and give 3.85 eV to phonons, which is more than that, so it gives off no light. Of that relaxation, 0.17 eV is the correction for the cell's size, mostly for the ions' polarisation beyond it. The motion and its forces are only those within the cell. An atom moves by 1.5 Å or more, so that distance is too long if a like site lies nearer. By the forces that set off that motion, the phonons' mean energy is 8 meV, and so the Huang–Rhys factor is 460. The two states' parabolas cross 0.00 eV up, which is the classical barrier to capture without light. Any error in DD-RSH-CAM's gap passes into these energies. This capture is at the level (0/−1), 3.37 eV above the valence-band top and 3.69 eV below the conduction-band bottom. That isn't among the levels above, since the state at a charge of −1 misses being stable by 0.27 eV where it comes nearest. In that state, with one unpaired electron and 73% of the atoms' spin on one O, it has 4 Y at 2.29 to 2.46 Å and 6 O at 2.40 to 2.64 Å.", "The remaining notes are on the crystal's structure and ground state.", "Only estimates put some other structures of this formula higher, so one may still be lower. They rest partly on a stored DFT result in ABINIT's r²SCAN, shifted by a fit to the scale of our DFT code's r²SCAN, and partly on structures that a learned potential relaxed, and DFT didn't."]}, "run_times": {"this_property": ["Our DFT code, r²SCAN DFPT permittivity and Born charges with their ground state (40 atoms, 3×3×3 k-mesh, further k-points of its own for the field's response): 73 s on 4 vCPUs (AMD EPYC 9R45).", "Our DFT code, RPA@r²SCAN dielectric matrix at one q-point with its ground state (40 atoms, 1 k-point, 2,492 empty bands, 100 eV screening cutoff): 53 s on 16 vCPUs (AMD EPYC).", "Our DFT code, DD-RSH-CAM single point (40 atoms, 2×2×2 k-mesh): 71 s on 16 vCPUs (AMD EPYC).", "Our DFT code, DD-RSH-CAM's screened stand-in single point with band energies (40 atoms, 2×2×2 k-mesh, bands at 2 k-points): 2.0 min on 16 vCPUs (AMD EPYC).", "Our DFT code, r²SCAN single point (40 atoms, 3×3×3 k-mesh): 11 s on 4 vCPUs (Intel Xeon 6975P-C).", "Our DFT code, HSE06 single point with band energies (40 atoms, 2×2×2 k-mesh, bands at 2 k-points): 1.7 min on 16 vCPUs (AMD EPYC).", "Our DFT code, r²SCAN single point with band energies (40 atoms, 32 k-points, bands at 4 k-points): 79 s on 4 vCPUs (AMD EPYC 7R43).", "Our DFT code, r²SCAN DFPT Γ-point phonons, permittivity and Born charges with their ground state (40 atoms, 3×3×3 k-mesh, further k-points of its own for the field's response): 6 s on one H100 GPU.", "pydefect, finite-size charge corrections, 26 runs: 2 to 3 s each on 4 vCPUs, summing to 58 s.", "Its runs, timed or not, include those on the perfect crystal, and the semilocal search for the defect's structures."]}}